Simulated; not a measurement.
{"formula": "AgAl2", "space_group": "Pmmn", "property": "relaxed structure and formation energy", "method": {"name": "r²SCAN", "program": "dft", "known_error": "On alloys and other crystals with few anions or none in our tests, it missed measured formation enthalpies by 0.05 eV per atom and volumes by 1.5% on average. Its competing phases and elements may have used any of our builds. Put on one zero, their energies agreed within 0.13 meV per atom in nine of ten, but about one magnetic run in fifty ended in another state."}, "notes": ["A learned potential took the relaxation's first steps, and DFT finished it. No distortion of lower symmetry was looked for, except any that an order of spins or orbitals brings, so the crystal may be unstable against one.", "The hull is built from a list of measured and predicted phases of these elements, in the same method. Most of those were relaxed by a learned potential and then loosely by DFT, which in a few left the potential's cell as it was.", "In our tests the cohesive energies of 22 transition metals missed by 0.4 eV per atom on average, and a compound carries its elements' errors in proportion.", "The states at the Fermi level are averaged over about 0.1 eV.", "A label such as Al1 counts that element's sites, in the structure's order.", "The formation energy is relative to fcc Ag and fcc Al."], "caution": "Some of these results are doubtful; see the notes after them.", "structure": {"origin_choice": 2, "cell": {"a": 2.914, "b": 4.005, "c": 8.366}, "sites": [["Ag", "2a", 0.25, 0.25, 0.0931], ["Al", "2a", 0.25, 0.25, 0.4219], ["Al", "2a", 0.25, 0.25, 0.7531]], "relaxed_in": "r²SCAN", "before_relaxation": {"source": "a calculated one from the Alexandria database", "space_group": "Pmmn", "origin_choice": 2, "cell": {"a": 2.976, "b": 4.036, "c": 8.382}, "sites": [["Ag", "2a", 0.25, 0.25, 0.095], ["Al", "2a", 0.25, 0.25, 0.4226], ["Al", "2a", 0.25, 0.25, 0.7525]]}}, "values": {"formation_energy_eV_per_atom": -0.012, "energy_above_hull_meV_per_atom": 16, "cohesive_energy_eV_per_atom": 3.36, "band_gap_eV": 0.0, "states_at_fermi_level_per_eV_per_atom": 0.29, "unenhanced_sommerfeld_coefficient_mJ_per_K2_per_mol_of_atoms": 0.68, "density_g_per_cm3": 5.51, "volume_Å3_per_atom": 16.27, "magnetic_order": "none", "dimensions_of_bonding": 3, "is_polar": false, "nearest_neighbours_Å": {"Ag–Al": 2.75, "Al–Al": 2.77}, "neighbours": {"Ag": "6 Al (1 at 2.75, 4 at 2.79 and 1 at 2.84 Å) and 6 Ag (2 at 2.91 and 4 at 2.93 Å) [cuboctahedron]", "Al1": "1 Ag at 2.75 Å and 11 Al at 2.77 to 2.91 Å [cuboctahedron]", "Al2": "7 Al (1 at 2.77, 4 at 2.88 and 2 at 2.91 Å) and 5 Ag (4 at 2.79 and 1 at 2.84 Å) [cuboctahedron]"}, "lowest_mixture_of_other_formulas": [{"formula": "AgAl", "space_group": "Pmmn", "share_of_atoms": 0.667, "formation_energy_eV_per_atom": -0.043, "structure_is_from": "Alexandria"}, {"formula": "Al", "share_of_atoms": 0.333}], "energy_above_that_mixture_meV_per_atom": 16}, "notes_on_the_results": {"notes": ["Another structure of this formula, one from Alexandria in space group P-3m1, lies 13 meV per atom below the crystal. That structure has a formation energy of −0.025 eV per atom and 16.4 Å³ per atom, and is listed with 3 atoms in its primitive cell. On its own mesh of k-points, that structure's gap is zero in r²SCAN.", "No lower state came from starting with parallel spins."]}, "run_times": {"relaxation_and_ground_state": ["The learned potential PET-MAD, first guess at the structure, which DFT may not use (6 atoms): 11 s on 4 vCPUs (AMD EPYC).", "r²SCAN single point, 5 runs (6 atoms): from 4 s (324 k-points, light settings) to 7 s (100 k-points, spin-polarised) on 4 vCPUs (AMD EPYC), summing to 29 s.", "r²SCAN relaxation (6 atoms, 378 k-points, 7 steps): 14 s on 4 vCPUs (AMD EPYC).", "r²SCAN relaxation (6 atoms, 864 k-points, 5 steps): 11 s on 16 vCPUs (AMD EPYC).", "r²SCAN single point with band energies (6 atoms, 420 k-points, bands at 380 k-points): 5 s on 16 vCPUs (AMD EPYC).", "Together these used 7.9 vCPU-minutes."]}}